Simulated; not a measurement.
{"formula": "RhPd2Sn4", "space_group": "C2/m", "property": "orbital make-up of the electronic states", "method": {"name": "r²SCAN, with Löwdin's projections of the states", "program": "our DFT code", "known_error": "In our tests on 61 crystals, our DFT code and VASP agreed within 0.05 eV on a centre and 1 point on a share nine times in ten, but another choice of orbitals often changes a share by 10 to 60% of itself, and typically moves a centre by 0.1 eV, or by 0.3 for an early metal's d and 0.7 for a metal's p."}, "notes": ["Our DFT code projects the states on free atoms' orbitals, made orthogonal by Löwdin's method, and our own script averages over energy, so counts and shares are approximate.", "A shell's centre is the mean energy of the middle 80% of its filled states, over all its element's atoms, and its marks are the means around their 10% and 90% points. Its count includes its share of the bonds, so a formally empty shell has one too.", "Energies are from the Fermi level, and states are counted down to −12 eV, or −17 for Sn 5s and Sn 5p. A shell may have gaps between its marks, so its centre is a mean and needn't be a level. Weight in a distant band can pull a mark far out, and the centre too.", "Densities of states are of both spins, and are converged to about 5%, except beside narrow peaks and in dips. Those at the Fermi level are averaged over about 0.1 eV, so beside a steep edge they take in its tail.", "The rest of the states lies in shells that aren't named, such as most elements' outer s, or in no orbital, as between the atoms. Most metals' empty p shells aren't projected on, so their neighbours' counts and shares take in part of that weight.", "These states are calculated without spin–orbit coupling, which would split Sn 5p."], "structure": {"cell": {"a": 13.35, "b": 3.624, "c": 6.675, "beta": 116.48}, "sites": [["Rh", "2a", 0, 0, 0], ["Pd", "4i", 0.2524, 0, 0.299], ["Sn", "4i", 0.0941, 0, 0.4465], ["Sn", "4i", 0.3641, 0, 0.0409]], "relaxed_in": "r²SCAN", "starting_structure": "a calculated one from the Alexandria database"}, "values": {"filled_shells": {"Rh 4d": {"electrons_per_atom": 8.5, "centre_eV": -2.53, "lower_mark_eV": -4.5, "upper_mark_eV": -1.1}, "Pd 4d": {"electrons_per_atom": 9.3, "centre_eV": -3.56, "lower_mark_eV": -5.1, "upper_mark_eV": -2.2}, "Sn 5s": {"electrons_per_atom": 1.5, "centre_eV": -7.34, "lower_mark_eV": -9.6, "upper_mark_eV": -2.3}, "Sn 5p": {"electrons_per_atom": 2.4, "centre_eV": -3.24, "lower_mark_eV": -7.0, "upper_mark_eV": -0.7}}, "states_at_the_fermi_level_per_eV_per_atom": 0.33, "mean_states_per_eV_per_atom_in_ranges_from_the_fermi_level": {"−1.5 to 0 eV": 0.48, "−0.3 to 0 eV": 0.34, "0 to 0.3 eV": 0.34, "0 to 1.5 eV": 0.36}, "shares_at_the_fermi_level_percent": {"Sn 5p": 53, "Rh 4d": 17, "Pd 4d": 13, "Sn 5s": 11, "the rest": 6}, "states_at_the_fermi_level_per_eV_per_atom_of_its_element": {"Rh 4d": 0.39, "Pd 4d": 0.15, "Sn 5s": 0.064, "Sn 5p": 0.31}}, "ground_state": {"method": "r²SCAN", "program": "our DFT code", "energy_above_hull_meV_per_atom": 67, "magnetic_order": "none"}, "notes_on_the_results": {"notes": ["Within 1.5 eV of the Fermi level the density of states, per eV and atom and averaged over about 0.1 eV, is highest (0.64) at −0.95 eV. Within 1.5 eV of the Fermi level it is lowest (0.33) at +0.05 eV."]}, "run_times": {"this_property": ["Our DFT code, r²SCAN single point with density of states (7 atoms, 600 k-points, 3,971-point k-mesh for the density of states): 63 s on 16 vCPUs (Intel Xeon)."]}}